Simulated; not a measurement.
{"series": "Core levels after adsorption of Co(CO)3(NO) on bare silicides and aluminides", "what_changes": "the compound", "about": "These values are gathered from the members' own records, and the series may have further members that aren't given here. A pair of members is compared in the methods that have both. The methods disagree on it if two put it in opposite orders, each by more than any stated margin, and it's otherwise too close to tell if one is within that margin. Signs are counted likewise. A percentage is null where the mean size is within the margin. Agreement between methods doesn't show that they're right.", "quantities": [{"quantity": "Co 2p3/2 binding energy from the Fermi level, in eV", "methods_and_checks": ["Plane-wave PAW DFT in VASP 6.6.1, as the difference of total energies with and without a core hole, corrected on a surface for the hole's periodic images. Each functional takes the same structure, which r²SCAN+rVV10 in our DFT code relaxed, mostly from a learned potential's proposal. Each element's binding energies are tied to one measured line, so the functionals' agreement on their size shows little, and it's their changes between members that test them. The runs have a frozen core, and on our test molecules r²SCAN's 2p shifts of Al, Si, P and S were on average 6 to 7% larger than all-electron PySCF's, by up to 0.6 eV, and some metals' were off by as large a share or more. A small shift whose initial- and final-state parts nearly cancel can be off by a larger one. A member with unlike atoms of an element gives the sort that its note names. Unless the quantity names an element, that atom can be of another element from one member to the next, as the one that binds comes first. Outside metals each face has its own zero, its vacuum level, so a change of binding energy between faces includes that of their potentials, and spectra wouldn't show it as it stands. Members can differ in their site and coverage, and their own records have the known errors."], "members": [{"member": "bare CoSi₂(111), ending in a Si–Co–Si trilayer", "note": "2p3/2 of Co in Co(CO)3(NO), bonded to 3 C and N, and to Si of the surface; its sort is unchecked against measurements", "r²SCAN": 779.84, "RPBE": 779.85, "PBEsol": 779.84}, {"member": "bare NiSi(010), in the setting Pnma, whose b is the shortest axis", "note": "2p3/2 of Co in Co(CO)3(NO), bonded to 3 C and N, and to Si and Ni of the surface; its own record has a doubt; its sort is unchecked against measurements", "r²SCAN": 779.71, "RPBE": 779.72, "PBEsol": 779.72}, {"member": "bare NiAl(110)", "note": "2p3/2 of Co in Co(CO)3(NO), bonded to 3 C and N, and to Al of the surface; its sort is unchecked against measurements", "r²SCAN": 779.68, "RPBE": 779.69, "PBEsol": 779.69}, {"member": "bare RuAl(110)", "note": "2p3/2 of Co in Co(CO)3(NO), bonded to 3 C and N, and to 2 Al and Ru of the surface; its sort is unchecked against measurements", "r²SCAN": 778.98, "RPBE": 779.03, "PBEsol": 779.04}], "agreement": {"margin": 0.1, "all methods": {"on_each_member's_sign": {"agree": 4, "disagree": 0}, "on_each_pair's_order": {"agree": 5, "disagree": 0, "too_close_to_tell": 1}}, "RPBE against r²SCAN": {"on_each_member's_sign": {"agree": 4, "disagree": 0}, "on_each_pair's_order": {"agree": 5, "disagree": 0, "too_close_to_tell": 1}, "mean_difference": 0.02, "mean_absolute_difference_as_percent_of_the_mean_size": 0.0, "mean_absolute_difference_in_changes_between_members_as_percent_of_their_mean_size": 4.6}, "PBEsol against r²SCAN": {"on_each_member's_sign": {"agree": 4, "disagree": 0}, "on_each_pair's_order": {"agree": 5, "disagree": 0, "too_close_to_tell": 1}, "mean_difference": 0.02, "mean_absolute_difference_as_percent_of_the_mean_size": 0.0, "mean_absolute_difference_in_changes_between_members_as_percent_of_their_mean_size": 6.9}}}, {"quantity": "shift from free Co(CO)3(NO)'s Co bonded to N and 3 C, in eV", "methods_and_checks": ["Plane-wave PAW DFT in VASP 6.6.1, as the difference of total energies with and without a core hole, corrected on a surface for the hole's periodic images. Each functional takes the same structure, which r²SCAN+rVV10 in our DFT code relaxed, mostly from a learned potential's proposal. Each element's binding energies are tied to one measured line, so the functionals' agreement on their size shows little, and it's their changes between members that test them. The runs have a frozen core, and on our test molecules r²SCAN's 2p shifts of Al, Si, P and S were on average 6 to 7% larger than all-electron PySCF's, by up to 0.6 eV, and some metals' were off by as large a share or more. A small shift whose initial- and final-state parts nearly cancel can be off by a larger one. A member with unlike atoms of an element gives the sort that its note names. Unless the quantity names an element, that atom can be of another element from one member to the next, as the one that binds comes first. Outside metals each face has its own zero, its vacuum level, so a change of binding energy between faces includes that of their potentials, and spectra wouldn't show it as it stands. Members can differ in their site and coverage, and their own records have the known errors."], "members": [{"member": "bare CoSi₂(111), ending in a Si–Co–Si trilayer", "note": "2p3/2 of Co in Co(CO)3(NO), bonded to 3 C and N, and to Si of the surface; counted from free Co(CO)3(NO)'s Co bonded to N and 3 C; its sort is unchecked against measurements", "r²SCAN": -2.63, "RPBE": -2.67, "PBEsol": -2.65}, {"member": "bare NiSi(010), in the setting Pnma, whose b is the shortest axis", "note": "2p3/2 of Co in Co(CO)3(NO), bonded to 3 C and N, and to Si and Ni of the surface; counted from free Co(CO)3(NO)'s Co bonded to N and 3 C; its own record has a doubt; its sort is unchecked against measurements", "r²SCAN": -3.34, "RPBE": -3.32, "PBEsol": -3.24}, {"member": "bare NiAl(110)", "note": "2p3/2 of Co in Co(CO)3(NO), bonded to 3 C and N, and to Al of the surface; counted from free Co(CO)3(NO)'s Co bonded to N and 3 C; its sort is unchecked against measurements", "r²SCAN": -3.26, "RPBE": -3.28, "PBEsol": -3.19}, {"member": "bare RuAl(110)", "note": "2p3/2 of Co in Co(CO)3(NO), bonded to 3 C and N, and to 2 Al and Ru of the surface; counted from free Co(CO)3(NO)'s Co bonded to N and 3 C; its sort is unchecked against measurements", "r²SCAN": -4.04, "RPBE": -3.97, "PBEsol": -3.85}], "agreement": {"margin": 0.1, "all methods": {"on_each_member's_sign": {"agree": 4, "disagree": 0}, "on_each_pair's_order": {"agree": 5, "disagree": 0, "too_close_to_tell": 1}}, "RPBE against r²SCAN": {"on_each_member's_sign": {"agree": 4, "disagree": 0}, "on_each_pair's_order": {"agree": 5, "disagree": 0, "too_close_to_tell": 1}, "mean_difference": 0.0075, "mean_absolute_difference_as_percent_of_the_mean_size": 1.1, "mean_absolute_difference_in_changes_between_members_as_percent_of_their_mean_size": 8.6}, "PBEsol against r²SCAN": {"on_each_member's_sign": {"agree": 4, "disagree": 0}, "on_each_pair's_order": {"agree": 5, "disagree": 0, "too_close_to_tell": 1}, "mean_difference": 0.085, "mean_absolute_difference_as_percent_of_the_mean_size": 2.9, "mean_absolute_difference_in_changes_between_members_as_percent_of_their_mean_size": 15.3}}}, {"quantity": "O 1s binding energy from the Fermi level, in eV", "methods_and_checks": ["Plane-wave PAW DFT in VASP 6.6.1, as the difference of total energies with and without a core hole, corrected on a surface for the hole's periodic images. Each functional takes the same structure, which r²SCAN+rVV10 in our DFT code relaxed, mostly from a learned potential's proposal. Each element's binding energies are tied to one measured line, so the functionals' agreement on their size shows little, and it's their changes between members that test them. The runs have a frozen core, and on our test molecules r²SCAN's 2p shifts of Al, Si, P and S were on average 6 to 7% larger than all-electron PySCF's, by up to 0.6 eV, and some metals' were off by as large a share or more. A small shift whose initial- and final-state parts nearly cancel can be off by a larger one. A member with unlike atoms of an element gives the sort that its note names. Unless the quantity names an element, that atom can be of another element from one member to the next, as the one that binds comes first. Outside metals each face has its own zero, its vacuum level, so a change of binding energy between faces includes that of their potentials, and spectra wouldn't show it as it stands. Members can differ in their site and coverage, and their own records have the known errors."], "members": [{"member": "bare CoSi₂(111), ending in a Si–Co–Si trilayer", "note": "1s of O in Co(CO)3(NO), bonded to N, and to Si of the surface; its sort is unchecked against measurements", "r²SCAN": 530.92, "RPBE": 530.93, "PBEsol": 531.11}, {"member": "bare NiSi(010), in the setting Pnma, whose b is the shortest axis", "note": "1s of O in Co(CO)3(NO), bonded to N, and to Si of the surface; its own record has a doubt; its sort is unchecked against measurements", "r²SCAN": 531.11, "RPBE": 531.08, "PBEsol": 531.25}, {"member": "bare NiAl(110)", "note": "1s of O in Co(CO)3(NO), bonded to N, and to Al of the surface; its sort is unchecked against measurements", "r²SCAN": 530.33, "RPBE": 530.37, "PBEsol": 530.54}, {"member": "bare RuAl(110)", "note": "1s of O in Co(CO)3(NO), bonded to N, and to Ru of the surface; its sort is unchecked against measurements", "r²SCAN": 530.82, "RPBE": 530.9, "PBEsol": 531.08}], "agreement": {"margin": 0.1, "all methods": {"on_each_member's_sign": {"agree": 4, "disagree": 0}, "on_each_pair's_order": {"agree": 5, "disagree": 0, "too_close_to_tell": 1}}, "RPBE against r²SCAN": {"on_each_member's_sign": {"agree": 4, "disagree": 0}, "on_each_pair's_order": {"agree": 5, "disagree": 0, "too_close_to_tell": 1}, "mean_difference": 0.025, "mean_absolute_difference_as_percent_of_the_mean_size": 0.0, "mean_absolute_difference_in_changes_between_members_as_percent_of_their_mean_size": 14.8}, "PBEsol against r²SCAN": {"on_each_member's_sign": {"agree": 4, "disagree": 0}, "on_each_pair's_order": {"agree": 5, "disagree": 0, "too_close_to_tell": 1}, "mean_difference": 0.2, "mean_absolute_difference_as_percent_of_the_mean_size": 0.0, "mean_absolute_difference_in_changes_between_members_as_percent_of_their_mean_size": 15.6}}}, {"quantity": "shift from free Co(CO)3(NO)'s O bonded to N, in eV", "methods_and_checks": ["Plane-wave PAW DFT in VASP 6.6.1, as the difference of total energies with and without a core hole, corrected on a surface for the hole's periodic images. Each functional takes the same structure, which r²SCAN+rVV10 in our DFT code relaxed, mostly from a learned potential's proposal. Each element's binding energies are tied to one measured line, so the functionals' agreement on their size shows little, and it's their changes between members that test them. The runs have a frozen core, and on our test molecules r²SCAN's 2p shifts of Al, Si, P and S were on average 6 to 7% larger than all-electron PySCF's, by up to 0.6 eV, and some metals' were off by as large a share or more. A small shift whose initial- and final-state parts nearly cancel can be off by a larger one. A member with unlike atoms of an element gives the sort that its note names. Unless the quantity names an element, that atom can be of another element from one member to the next, as the one that binds comes first. Outside metals each face has its own zero, its vacuum level, so a change of binding energy between faces includes that of their potentials, and spectra wouldn't show it as it stands. Members can differ in their site and coverage, and their own records have the known errors."], "members": [{"member": "bare CoSi₂(111), ending in a Si–Co–Si trilayer", "note": "1s of O in Co(CO)3(NO), bonded to N, and to Si of the surface; counted from free Co(CO)3(NO)'s O bonded to N; its sort is unchecked against measurements", "r²SCAN": -4.04, "RPBE": -4.13, "PBEsol": -4.09}, {"member": "bare NiSi(010), in the setting Pnma, whose b is the shortest axis", "note": "1s of O in Co(CO)3(NO), bonded to N, and to Si of the surface; counted from free Co(CO)3(NO)'s O bonded to N; its own record has a doubt; its sort is unchecked against measurements", "r²SCAN": -4.42, "RPBE": -4.5, "PBEsol": -4.42}, {"member": "bare NiAl(110)", "note": "1s of O in Co(CO)3(NO), bonded to N, and to Al of the surface; counted from free Co(CO)3(NO)'s O bonded to N; its sort is unchecked against measurements", "r²SCAN": -5.1, "RPBE": -5.13, "PBEsol": -5.04}, {"member": "bare RuAl(110)", "note": "1s of O in Co(CO)3(NO), bonded to N, and to Ru of the surface; counted from free Co(CO)3(NO)'s O bonded to N; its sort is unchecked against measurements", "r²SCAN": -4.68, "RPBE": -4.63, "PBEsol": -4.51}], "agreement": {"margin": 0.1, "all methods": {"on_each_member's_sign": {"agree": 4, "disagree": 0}, "on_each_pair's_order": {"agree": 5, "disagree": 0, "too_close_to_tell": 1}}, "RPBE against r²SCAN": {"on_each_member's_sign": {"agree": 4, "disagree": 0}, "on_each_pair's_order": {"agree": 6, "disagree": 0}, "mean_difference": -0.0375, "mean_absolute_difference_as_percent_of_the_mean_size": 1.4, "mean_absolute_difference_in_changes_between_members_as_percent_of_their_mean_size": 13.7}, "PBEsol against r²SCAN": {"on_each_member's_sign": {"agree": 4, "disagree": 0}, "on_each_pair's_order": {"agree": 5, "disagree": 0, "too_close_to_tell": 1}, "mean_difference": 0.045, "mean_absolute_difference_as_percent_of_the_mean_size": 1.5, "mean_absolute_difference_in_changes_between_members_as_percent_of_their_mean_size": 20.9}}}, {"quantity": "N 1s binding energy from the Fermi level, in eV", "methods_and_checks": ["Plane-wave PAW DFT in VASP 6.6.1, as the difference of total energies with and without a core hole, corrected on a surface for the hole's periodic images. Each functional takes the same structure, which r²SCAN+rVV10 in our DFT code relaxed, mostly from a learned potential's proposal. Each element's binding energies are tied to one measured line, so the functionals' agreement on their size shows little, and it's their changes between members that test them. The runs have a frozen core, and on our test molecules r²SCAN's 2p shifts of Al, Si, P and S were on average 6 to 7% larger than all-electron PySCF's, by up to 0.6 eV, and some metals' were off by as large a share or more. A small shift whose initial- and final-state parts nearly cancel can be off by a larger one. A member with unlike atoms of an element gives the sort that its note names. Unless the quantity names an element, that atom can be of another element from one member to the next, as the one that binds comes first. Outside metals each face has its own zero, its vacuum level, so a change of binding energy between faces includes that of their potentials, and spectra wouldn't show it as it stands. Members can differ in their site and coverage, and their own records have the known errors."], "members": [{"member": "bare CoSi₂(111), ending in a Si–Co–Si trilayer", "note": "1s of N in Co(CO)3(NO), bonded to O and Co, and to Si and Co of the surface; its sort is unchecked against measurements", "r²SCAN": 398.56, "RPBE": 398.63, "PBEsol": 398.87}, {"member": "bare NiSi(010), in the setting Pnma, whose b is the shortest axis", "note": "1s of N in Co(CO)3(NO), bonded to O and Co, and to Si and Ni of the surface; its own record has a doubt; its sort is unchecked against measurements", "r²SCAN": 398.58, "RPBE": 398.62, "PBEsol": 398.86}, {"member": "bare NiAl(110)", "note": "1s of N in Co(CO)3(NO), bonded to O and Co, and to Ni and Al of the surface; its sort is unchecked against measurements", "r²SCAN": 398.18, "RPBE": 398.26, "PBEsol": 398.5}, {"member": "bare RuAl(110)", "note": "1s of N in Co(CO)3(NO), bonded to O and Co, and to 2 Ru and Al of the surface; its sort is unchecked against measurements", "r²SCAN": 399.47, "RPBE": 399.53, "PBEsol": 399.77}], "agreement": {"margin": 0.1, "all methods": {"on_each_member's_sign": {"agree": 4, "disagree": 0}, "on_each_pair's_order": {"agree": 5, "disagree": 0, "too_close_to_tell": 1}}, "RPBE against r²SCAN": {"on_each_member's_sign": {"agree": 4, "disagree": 0}, "on_each_pair's_order": {"agree": 5, "disagree": 0, "too_close_to_tell": 1}, "mean_difference": 0.0625, "mean_absolute_difference_as_percent_of_the_mean_size": 0.0, "mean_absolute_difference_in_changes_between_members_as_percent_of_their_mean_size": 3.3}, "PBEsol against r²SCAN": {"on_each_member's_sign": {"agree": 4, "disagree": 0}, "on_each_pair's_order": {"agree": 5, "disagree": 0, "too_close_to_tell": 1}, "mean_difference": 0.302, "mean_absolute_difference_as_percent_of_the_mean_size": 0.1, "mean_absolute_difference_in_changes_between_members_as_percent_of_their_mean_size": 3.3}}}, {"quantity": "shift from free Co(CO)3(NO)'s N bonded to O and Co, in eV", "methods_and_checks": ["Plane-wave PAW DFT in VASP 6.6.1, as the difference of total energies with and without a core hole, corrected on a surface for the hole's periodic images. Each functional takes the same structure, which r²SCAN+rVV10 in our DFT code relaxed, mostly from a learned potential's proposal. Each element's binding energies are tied to one measured line, so the functionals' agreement on their size shows little, and it's their changes between members that test them. The runs have a frozen core, and on our test molecules r²SCAN's 2p shifts of Al, Si, P and S were on average 6 to 7% larger than all-electron PySCF's, by up to 0.6 eV, and some metals' were off by as large a share or more. A small shift whose initial- and final-state parts nearly cancel can be off by a larger one. A member with unlike atoms of an element gives the sort that its note names. Unless the quantity names an element, that atom can be of another element from one member to the next, as the one that binds comes first. Outside metals each face has its own zero, its vacuum level, so a change of binding energy between faces includes that of their potentials, and spectra wouldn't show it as it stands. Members can differ in their site and coverage, and their own records have the known errors."], "members": [{"member": "bare CoSi₂(111), ending in a Si–Co–Si trilayer", "note": "1s of N in Co(CO)3(NO), bonded to O and Co, and to Si and Co of the surface; counted from free Co(CO)3(NO)'s N bonded to O and Co; its sort is unchecked against measurements", "r²SCAN": -4.66, "RPBE": -4.55, "PBEsol": -4.51}, {"member": "bare NiSi(010), in the setting Pnma, whose b is the shortest axis", "note": "1s of N in Co(CO)3(NO), bonded to O and Co, and to Si and Ni of the surface; counted from free Co(CO)3(NO)'s N bonded to O and Co; its own record has a doubt; its sort is unchecked against measurements", "r²SCAN": -5.21, "RPBE": -5.08, "PBEsol": -4.98}, {"member": "bare NiAl(110)", "note": "1s of N in Co(CO)3(NO), bonded to O and Co, and to Ni and Al of the surface; counted from free Co(CO)3(NO)'s N bonded to O and Co; its sort is unchecked against measurements", "r²SCAN": -5.51, "RPBE": -5.36, "PBEsol": -5.26}, {"member": "bare RuAl(110)", "note": "1s of N in Co(CO)3(NO), bonded to O and Co, and to 2 Ru and Al of the surface; counted from free Co(CO)3(NO)'s N bonded to O and Co; its sort is unchecked against measurements", "r²SCAN": -4.3, "RPBE": -4.12, "PBEsol": -4.0}], "agreement": {"margin": 0.1, "all methods": {"on_each_member's_sign": {"agree": 4, "disagree": 0}, "on_each_pair's_order": {"agree": 6, "disagree": 0}}, "RPBE against r²SCAN": {"on_each_member's_sign": {"agree": 4, "disagree": 0}, "on_each_pair's_order": {"agree": 6, "disagree": 0}, "mean_difference": 0.142, "mean_absolute_difference_as_percent_of_the_mean_size": 2.9, "mean_absolute_difference_in_changes_between_members_as_percent_of_their_mean_size": 5.5}, "PBEsol against r²SCAN": {"on_each_member's_sign": {"agree": 4, "disagree": 0}, "on_each_pair's_order": {"agree": 6, "disagree": 0}, "mean_difference": 0.232, "mean_absolute_difference_as_percent_of_the_mean_size": 4.7, "mean_absolute_difference_in_changes_between_members_as_percent_of_their_mean_size": 11.2}}}, {"quantity": "C 1s binding energy from the Fermi level, in eV", "methods_and_checks": ["Plane-wave PAW DFT in VASP 6.6.1, as the difference of total energies with and without a core hole, corrected on a surface for the hole's periodic images. Each functional takes the same structure, which r²SCAN+rVV10 in our DFT code relaxed, mostly from a learned potential's proposal. Each element's binding energies are tied to one measured line, so the functionals' agreement on their size shows little, and it's their changes between members that test them. The runs have a frozen core, and on our test molecules r²SCAN's 2p shifts of Al, Si, P and S were on average 6 to 7% larger than all-electron PySCF's, by up to 0.6 eV, and some metals' were off by as large a share or more. A small shift whose initial- and final-state parts nearly cancel can be off by a larger one. A member with unlike atoms of an element gives the sort that its note names. Unless the quantity names an element, that atom can be of another element from one member to the next, as the one that binds comes first. Outside metals each face has its own zero, its vacuum level, so a change of binding energy between faces includes that of their potentials, and spectra wouldn't show it as it stands. Members can differ in their site and coverage, and their own records have the known errors."], "members": [{"member": "bare CoSi₂(111), ending in a Si–Co–Si trilayer", "note": "1s of C in Co(CO)3(NO), bonded to O and Co; the mean of 2 at 286.28 and 1 at 286.50 in r²SCAN; its sort is unchecked against measurements", "r²SCAN": 286.35, "RPBE": 286.17, "PBEsol": 286.38}, {"member": "bare NiSi(010), in the setting Pnma, whose b is the shortest axis", "note": "1s of C in Co(CO)3(NO), bonded to O and Co, and to Ni of the surface; its own record has a doubt; its sort is unchecked against measurements", "r²SCAN": 285.9, "RPBE": 285.8, "PBEsol": 286.03}, {"member": "bare NiAl(110)", "note": "1s of C in Co(CO)3(NO), bonded to O and Co, and to Ni of the surface; its sort is unchecked against measurements", "r²SCAN": 285.75, "RPBE": 285.65, "PBEsol": 285.87}, {"member": "bare RuAl(110)", "note": "1s of C in Co(CO)3(NO), bonded to O and Co, and to 2 Ru and Al of the surface; its sort is unchecked against measurements", "r²SCAN": 285.31, "RPBE": 285.32, "PBEsol": 285.53}], "agreement": {"margin": 0.1, "all methods": {"on_each_member's_sign": {"agree": 4, "disagree": 0}, "on_each_pair's_order": {"agree": 6, "disagree": 0}}, "RPBE against r²SCAN": {"on_each_member's_sign": {"agree": 4, "disagree": 0}, "on_each_pair's_order": {"agree": 6, "disagree": 0}, "mean_difference": -0.0925, "mean_absolute_difference_as_percent_of_the_mean_size": 0.0, "mean_absolute_difference_in_changes_between_members_as_percent_of_their_mean_size": 17.4}, "PBEsol against r²SCAN": {"on_each_member's_sign": {"agree": 4, "disagree": 0}, "on_each_pair's_order": {"agree": 6, "disagree": 0}, "mean_difference": 0.125, "mean_absolute_difference_as_percent_of_the_mean_size": 0.0, "mean_absolute_difference_in_changes_between_members_as_percent_of_their_mean_size": 17.7}}}, {"quantity": "shift from free Co(CO)3(NO)'s C bonded to O and Co, in eV", "methods_and_checks": ["Plane-wave PAW DFT in VASP 6.6.1, as the difference of total energies with and without a core hole, corrected on a surface for the hole's periodic images. Each functional takes the same structure, which r²SCAN+rVV10 in our DFT code relaxed, mostly from a learned potential's proposal. Each element's binding energies are tied to one measured line, so the functionals' agreement on their size shows little, and it's their changes between members that test them. The runs have a frozen core, and on our test molecules r²SCAN's 2p shifts of Al, Si, P and S were on average 6 to 7% larger than all-electron PySCF's, by up to 0.6 eV, and some metals' were off by as large a share or more. A small shift whose initial- and final-state parts nearly cancel can be off by a larger one. A member with unlike atoms of an element gives the sort that its note names. Unless the quantity names an element, that atom can be of another element from one member to the next, as the one that binds comes first. Outside metals each face has its own zero, its vacuum level, so a change of binding energy between faces includes that of their potentials, and spectra wouldn't show it as it stands. Members can differ in their site and coverage, and their own records have the known errors."], "members": [{"member": "bare CoSi₂(111), ending in a Si–Co–Si trilayer", "note": "1s of C in Co(CO)3(NO), bonded to O and Co; the mean of 2 at -2.30 and 1 at -2.09 in r²SCAN; counted from free Co(CO)3(NO)'s C bonded to O and Co; its sort is unchecked against measurements", "r²SCAN": -2.23, "RPBE": -2.29, "PBEsol": -2.26}, {"member": "bare NiSi(010), in the setting Pnma, whose b is the shortest axis", "note": "1s of C in Co(CO)3(NO), bonded to O and Co, and to Ni of the surface; counted from free Co(CO)3(NO)'s C bonded to O and Co; its own record has a doubt; its sort is unchecked against measurements", "r²SCAN": -3.25, "RPBE": -3.17, "PBEsol": -3.09}, {"member": "bare NiAl(110)", "note": "1s of C in Co(CO)3(NO), bonded to O and Co, and to Ni of the surface; counted from free Co(CO)3(NO)'s C bonded to O and Co; its sort is unchecked against measurements", "r²SCAN": -3.3, "RPBE": -3.25, "PBEsol": -3.17}, {"member": "bare RuAl(110)", "note": "1s of C in Co(CO)3(NO), bonded to O and Co, and to 2 Ru and Al of the surface; counted from free Co(CO)3(NO)'s C bonded to O and Co; its sort is unchecked against measurements", "r²SCAN": -3.81, "RPBE": -3.62, "PBEsol": -3.52}], "agreement": {"margin": 0.1, "all methods": {"on_each_member's_sign": {"agree": 4, "disagree": 0}, "on_each_pair's_order": {"agree": 5, "disagree": 0, "too_close_to_tell": 1}}, "RPBE against r²SCAN": {"on_each_member's_sign": {"agree": 4, "disagree": 0}, "on_each_pair's_order": {"agree": 5, "disagree": 0, "too_close_to_tell": 1}, "mean_difference": 0.065, "mean_absolute_difference_as_percent_of_the_mean_size": 3.0, "mean_absolute_difference_in_changes_between_members_as_percent_of_their_mean_size": 16.3}, "PBEsol against r²SCAN": {"on_each_member's_sign": {"agree": 4, "disagree": 0}, "on_each_pair's_order": {"agree": 5, "disagree": 0, "too_close_to_tell": 1}, "mean_difference": 0.138, "mean_absolute_difference_as_percent_of_the_mean_size": 4.8, "mean_absolute_difference_in_changes_between_members_as_percent_of_their_mean_size": 20.7}}}, {"quantity": "shift from free Co(CO)3(NO)'s O bonded to C, in eV", "methods_and_checks": ["Plane-wave PAW DFT in VASP 6.6.1, as the difference of total energies with and without a core hole, corrected on a surface for the hole's periodic images. Each functional takes the same structure, which r²SCAN+rVV10 in our DFT code relaxed, mostly from a learned potential's proposal. Each element's binding energies are tied to one measured line, so the functionals' agreement on their size shows little, and it's their changes between members that test them. The runs have a frozen core, and on our test molecules r²SCAN's 2p shifts of Al, Si, P and S were on average 6 to 7% larger than all-electron PySCF's, by up to 0.6 eV, and some metals' were off by as large a share or more. A small shift whose initial- and final-state parts nearly cancel can be off by a larger one. A member with unlike atoms of an element gives the sort that its note names. Unless the quantity names an element, that atom can be of another element from one member to the next, as the one that binds comes first. Outside metals each face has its own zero, its vacuum level, so a change of binding energy between faces includes that of their potentials, and spectra wouldn't show it as it stands. Members can differ in their site and coverage, and their own records have the known errors."], "members": [{"member": "bare CoSi₂(111), ending in a Si–Co–Si trilayer", "note": "1s of O in Co(CO)3(NO), bonded to C; counted from free Co(CO)3(NO)'s O bonded to C; its sort is unchecked against measurements", "r²SCAN": -1.95, "RPBE": -2.01, "PBEsol": -2.0}, {"member": "bare NiSi(010), in the setting Pnma, whose b is the shortest axis", "note": "1s of O in Co(CO)3(NO), bonded to C; the mean of 1 at -3.67 and 2 at -2.64 in r²SCAN; counted from free Co(CO)3(NO)'s O bonded to C; its own record has a doubt; its sort is unchecked against measurements", "r²SCAN": -2.98, "RPBE": -2.99, "PBEsol": -2.93}, {"member": "bare NiAl(110)", "note": "1s of O in Co(CO)3(NO), bonded to C; the mean of 1 at -3.90 and 2 at -2.80 in r²SCAN; counted from free Co(CO)3(NO)'s O bonded to C; its sort is unchecked against measurements", "r²SCAN": -3.17, "RPBE": -3.2, "PBEsol": -3.14}, {"member": "bare RuAl(110)", "note": "1s of O in Co(CO)3(NO), bonded to C, and to Ru of the surface; counted from free Co(CO)3(NO)'s O bonded to C; its sort is unchecked against measurements", "r²SCAN": -4.49, "RPBE": -4.4, "PBEsol": -4.26}], "agreement": {"margin": 0.1, "all methods": {"on_each_member's_sign": {"agree": 4, "disagree": 0}, "on_each_pair's_order": {"agree": 6, "disagree": 0}}, "RPBE against r²SCAN": {"on_each_member's_sign": {"agree": 4, "disagree": 0}, "on_each_pair's_order": {"agree": 6, "disagree": 0}, "mean_difference": -0.0025, "mean_absolute_difference_as_percent_of_the_mean_size": 1.5, "mean_absolute_difference_in_changes_between_members_as_percent_of_their_mean_size": 6.0}, "PBEsol against r²SCAN": {"on_each_member's_sign": {"agree": 4, "disagree": 0}, "on_each_pair's_order": {"agree": 6, "disagree": 0}, "mean_difference": 0.065, "mean_absolute_difference_as_percent_of_the_mean_size": 2.9, "mean_absolute_difference_in_changes_between_members_as_percent_of_their_mean_size": 11.0}}}, {"quantity": "shift from the substrate's own line, of a surface atom that the species has changed, in eV", "methods_and_checks": ["Plane-wave PAW DFT in VASP 6.6.1, as the difference of total energies with and without a core hole, corrected on a surface for the hole's periodic images. Each functional takes the same structure, which r²SCAN+rVV10 in our DFT code relaxed, mostly from a learned potential's proposal. Each element's binding energies are tied to one measured line, so the functionals' agreement on their size shows little, and it's their changes between members that test them. The runs have a frozen core, and on our test molecules r²SCAN's 2p shifts of Al, Si, P and S were on average 6 to 7% larger than all-electron PySCF's, by up to 0.6 eV, and some metals' were off by as large a share or more. A small shift whose initial- and final-state parts nearly cancel can be off by a larger one. A member with unlike atoms of an element gives the sort that its note names. Unless the quantity names an element, that atom can be of another element from one member to the next, as the one that binds comes first. Outside metals each face has its own zero, its vacuum level, so a change of binding energy between faces includes that of their potentials, and spectra wouldn't show it as it stands. Members can differ in their site and coverage, and their own records have the known errors."], "members": [{"member": "bare CoSi₂(111), ending in a Si–Co–Si trilayer", "note": "2p3/2 of surface Co bonded to 7 Si, and to N of the species; its sort is unchecked against measurements", "r²SCAN": 0.02, "RPBE": 0.01, "PBEsol": 0.02}, {"member": "bare NiSi(010), in the setting Pnma, whose b is the shortest axis", "note": "2p3/2 of surface Ni bonded to 4 Si, and to C of the species; its own record has a doubt; its sort is unchecked against measurements", "r²SCAN": -0.47, "RPBE": -0.44, "PBEsol": -0.42}, {"member": "bare NiAl(110)", "note": "2p3/2 of surface Ni bonded to 6 Al and 4 Ni, and to N of the species; its sort is unchecked against measurements", "r²SCAN": 0.19, "RPBE": 0.16, "PBEsol": 0.15}, {"member": "bare RuAl(110)", "note": "3d5/2 of surface Ru bonded to 6 Al and 4 Ru, and to 2 C and Co of the species; its sort is unchecked against measurements", "r²SCAN": 0.62, "RPBE": 0.6, "PBEsol": 0.59}], "agreement": {"margin": 0.1, "all methods": {"on_each_member's_sign": {"agree": 3, "disagree": 0, "too_close_to_tell": 1}, "on_each_pair's_order": {"agree": 6, "disagree": 0}}, "RPBE against r²SCAN": {"on_each_member's_sign": {"agree": 3, "disagree": 0, "too_close_to_tell": 1}, "on_each_pair's_order": {"agree": 6, "disagree": 0}, "mean_difference": -0.0075, "mean_absolute_difference_as_percent_of_the_mean_size": 6.9, "mean_absolute_difference_in_changes_between_members_as_percent_of_their_mean_size": 5.5}, "PBEsol against r²SCAN": {"on_each_member's_sign": {"agree": 3, "disagree": 0, "too_close_to_tell": 1}, "on_each_pair's_order": {"agree": 6, "disagree": 0}, "mean_difference": -0.005, "mean_absolute_difference_as_percent_of_the_mean_size": 9.2, "mean_absolute_difference_in_changes_between_members_as_percent_of_their_mean_size": 8.7}}}]}